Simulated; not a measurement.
{"formula": "CsCoInF6", "space_group": "Imma", "property": "altermagnetism and spin splitting", "method": {"name": "r²SCAN+U (U = 2.3 eV on Co)", "program": "dft", "known_error": "Its classing of a given order agreed with a second analysis for all 137 antiferromagnets in our tests, and r²SCAN overstated the largest splitting by 40% in the one metal that we set against photoemission (Yang et al., arXiv:2405.12575)."}, "notes": ["These values belong to the calculated collinear order, which may well not be the real one, and another order would have others.", "The remaining notes are on the crystal's structure and ground state.", "In our tests on five chlorides and bromides, the gap in r²SCAN with a U was up to 1.5 eV too narrow. We have tested no fluoride, whose gap may be several eV too narrow.", "r²SCAN+U can choose the wrong magnetic order, or give one to a crystal that really has none."], "caution": "Some of these results are doubtful; see the notes after them.", "structure": {"cell": {"a": 7.476, "b": 7.74, "c": 10.846}, "sites": [["Cs", "4e", 0, 0.25, 0.5926], ["Co", "4c", 0.25, 0.25, 0.25], ["In", "4a", 0, 0, 0], ["F", "4e", 0, 0.25, 0.31], ["F", "4e", 0, 0.25, 0.9215], ["F", "16j", 0.2038, 0.0618, 0.1195]], "relaxed_in": "r²SCAN+U (U = 2.3 eV on Co)", "starting_structure": "a calculated one from the Alexandria database"}, "values": {"is_altermagnet": true, "largest_spin_moment_within_a_sphere_μB": 2.62, "wave_type": "d", "mean_splitting_in_the_top_1_eV_of_filled_states_eV": 0.003, "mean_splitting_in_the_bottom_1_eV_of_empty_states_eV": 0.019, "largest_splitting_in_those_filled_states_eV": 0.016, "is_clearly_below_other_sorts_of_order": false, "best_other_order_less_best_altermagnet_meV_per_magnetic_atom": 0.2}, "ground_state": {"method": "r²SCAN+U", "program": "dft", "energy_above_hull_meV_per_atom": 0, "magnetic_order": "antiferromagnetic"}, "notes_on_the_results": {"notes": ["In the calculated order, spins are opposed in all of the Co–Co pairs at 3.74 Å. The real crystal's pattern can be another.", "It is an altermagnet, of d-wave type. No translation or inversion takes one spin's atoms to the other's, but a twofold rotation does. So the two spins' bands are split, with a sign that changes across two surfaces through Γ. Of the orders that were searched, the best that isn't an altermagnet lies within 0.5 meV per Co of it, which is too close to rank. That compares the best order of each sort on the structure and k-points of the search's rougher runs, and so leaves out what each gains by relaxing. An order that alternates from cell to cell is no altermagnet. For each of the 4 distinct ways to double the cell, the one that is most like this order was also run, with no atom moved from this order's own relaxed structure. The lowest of those, which alternates across the (011) planes, lies within 0.5 meV per Co of it, which is too close to rank. The energy that is given for the best other order counts the lowest of the doubled cells too.", "The splittings leave out spin–orbit coupling, and are between each band and the same band of the other spin at its k-point. A mean splitting is over a mesh of 251 k-points that is skewed to keep off the planes where symmetry allows no splitting. The largest splitting found in the top 1 eV of the filled states is 0.016 eV, between −0.16 and −0.14 eV from the valence top, at the zone-boundary point k = (0.5, 0, 0.5). Bands are paired in order of energy, which understates a splitting where they cross. Here k is in the reciprocal axes of the conventional cell."]}, "run_times": {"this_property": ["r²SCAN+U single point with band energies (18 atoms, 5×5×5 k-mesh, bands at 125 k-points, spin-polarised): 55 s on 16 vCPUs (Intel Xeon).", "r²SCAN+U single point, 5 runs (spin-polarised): from 16 s (18 atoms, 4×4×4 k-mesh) to 37 s (36 atoms, 32 k-points) on 16 vCPUs (Intel Xeon), summing to 2.3 min.", "Together these used 52 vCPU-minutes."]}}